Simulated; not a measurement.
{"formula": "Sr3P14", "space_group": "P2_1/c", "property": "effective masses", "method": {"name": "r²SCAN without spin–orbit coupling or phonons, as the bare bands' conductivity masses, averaged over each edge's carriers at 300 K", "program": "The DFT code and BoltzTraP2 26.3.1", "known_error": "In our tests against HSE06 with spin–orbit coupling, r²SCAN's mean masses were 8% off for the electrons of 12 semiconductors and 13% off for the holes of nine, which were mostly too light."}, "notes": ["A carrier's mass is the harmonic mean over directions.", "The distance to the next band is the least at one k-point, among the states within 0.1 eV of the edge.", "Coordinates of k are in the reciprocal axes of the conventional cell.", "The remaining notes are on the crystal's structure and ground state.", "The gap in r²SCAN is typically 20 to 30% too narrow, by our tests."], "values": {"electron_mass_mₑ": 1.1, "electron_masses_by_direction_mₑ": {"at 12° from a": 0.56, "at 12° from the normal to the ab plane": 1.6, "along b": 2.6}, "electron_density_of_states_mass_mₑ": 3.9, "effective_density_of_conduction_states_at_300_K_per_cm3": 2e+20, "conduction_bottom_at": "near k = (0, 0, 0.33)", "distance_to_the_next_conduction_band_eV": 0.0, "hole_mass_mₑ": 2.4, "hole_masses_by_direction_mₑ": {"at 8° from the normal to the bc plane": 1.8, "at 8° from c": 2.8, "along b": 2.9}, "hole_density_of_states_mass_mₑ": 4.8, "effective_density_of_valence_states_at_300_K_per_cm3": 2.6e+20, "valence_top_at": "near k = (0.43, 0.06, −0.58)", "distance_to_the_next_valence_band_eV": 0.0}, "structure": {"cell": {"a": 6.386, "b": 12.804, "c": 11.782, "beta": 122.72}, "sites": [["Sr", "2a", 0, 0, 0], ["Sr", "4e", 0.1954, 0.1578, 0.3872], ["P", "4e", 0.0273, 0.1472, 0.6461], ["P", "4e", 0.2454, 0.2273, 0.1376], ["P", "4e", 0.2526, 0.0021, 0.684], ["P", "4e", 0.2792, 0.0822, 0.859], ["P", "4e", 0.3796, 0.7079, 0.7287], ["P", "4e", 0.3888, 0.6758, 0.5485], ["P", "4e", 0.4266, 0.5516, 0.8186]], "relaxed_in": "r²SCAN", "starting_structure": "a calculated one from the Materials Project"}, "ground_state": {"method": "r²SCAN", "program": "dft", "energy_above_hull_meV_per_atom": 3, "magnetic_order": "none"}, "run_times": {"this_property": ["r²SCAN single point with band energies, 6 runs (34 atoms, 12 k-points): from 15 s (bands at 30 k-points) to 2.7 min (bands at 320 k-points) on 16 vCPUs, summing to 6.5 min.", "r²SCAN single point with band energies (34 atoms, 12 k-points, bands at 2 k-points): 19 s on 4 vCPUs (AMD EPYC).", "BoltzTraP2, band interpolation and Boltzmann transport (34 atoms, 14 bands, 711 irreducible k-points): 19 s on 4 vCPUs (AMD EPYC).", "Together these used 1.8 vCPU-hours."]}}